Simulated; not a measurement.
{"formula": "Ra2TaMoO6", "space_group": "Fm-3m", "property": "orbital make-up of the electronic states", "method": {"name": "r²SCAN+U (U = 2.7 eV on Mo), with Löwdin's projections of the states", "program": "our DFT code", "known_error": "In our tests on eleven compounds of Cr to Ni, VASP's U, which acts on other orbitals than our DFT code's, gave the d states 1 to 9 points more of the valence edge, in one made the lowest empty state another band's, and moved the d states' centre up by up to 0.4 eV and the anion's p down by up to 0.6 in the five where those were compared, while another choice of orbitals often changes a share by 10 to 60% of itself."}, "notes": ["Our DFT code projects the states on free atoms' orbitals, made orthogonal by Löwdin's method, and our own script averages over energy, so counts and shares are approximate.", "A shell's centre is the mean energy of the middle 80% of its filled states, over all its element's atoms, and its marks are the means around their 10% and 90% points. Its count includes its share of the bonds, so a formally empty shell has one too.", "What a shell has below the lowest energy that is counted, as in the 2s bands of N, O and F, is left out, so its count can be short.", "Energies are from the valence-band top, and states are counted down to −12 eV. A shell may have gaps between its marks, so its centre is a mean and needn't be a level. Weight in a distant band can pull a mark far out, and the centre too.", "The U lowers the filled states of the shell that it acts on and raises the empty ones, so these figures depend on its size.", "The shares of the highest filled and the lowest empty state are means over any states that are degenerate with them. Those within 0.3 eV can differ, since a flatter band nearby can outweigh that state.", "The rest of the states lies in shells that aren't named, such as most elements' outer s, or in no orbital, as between the atoms. Most metals' empty p shells aren't projected on, so their neighbours' counts and shares take in part of that weight.", "The empty d shell of Ra is projected on for the shares, and not for the counts.", "The d shell of Ra is wide enough to take in part of the neighbours' states, so its weight in the filled states can be too high.", "These states are calculated without spin–orbit coupling, which would split Ta 5d.", "The remaining notes are on the crystal's structure and ground state.", "Nearly all the compounds of Ra from which the hull is built are copies of like elements' compounds, so a missing competing phase is likelier than usual.", "The gap in r²SCAN+U may be too narrow, but a U on Mo or W can also open a gap in a crystal that is really a metal.", "r²SCAN+U can choose the wrong magnetic order, or give one to a crystal that really has none."], "caution": "The crystal's structure or ground state is in some doubt; see the notes after the results.", "structure": {"cell": {"a": 8.325}, "sites": [["Ra", "8c", 0.25, 0.25, 0.25], ["Ta", "4a", 0, 0, 0], ["Mo", "4b", 0.5, 0.5, 0.5], ["O", "24e", 0.241, 0, 0]], "relaxed_in": "r²SCAN+U (U = 2.7 eV on Mo)", "starting_structure": "a guess, made by putting other elements into another crystal's structure, with its cell estimated from like compounds, by learned potentials and a fit to DFT's volumes"}, "values": {"filled_shells": {"Ta 5d": {"electrons_per_atom": 2.5, "centre_eV": -4.79, "lower_mark_eV": -7.0, "upper_mark_eV": -3.0}, "Mo 4d": {"electrons_per_atom": 4.1, "centre_eV": -3.09, "lower_mark_eV": -5.8, "upper_mark_eV": -0.5}, "O 2p": {"electrons_per_atom": 5.1, "centre_eV": -3.49, "lower_mark_eV": -5.7, "upper_mark_eV": -1.8}}, "shares_within_0.3_eV_of_the_valence_band_top_percent": {"Mo 4d": 49, "O 2p": 48, "Ra 6d": 2, "the rest": 2}, "shares_within_0.3_eV_of_the_conduction_band_bottom_percent": {"Ta 5d": 48, "Mo 4d": 40, "O 2p": 5, "Ra 6d": 5, "the rest": 2}, "shares_of_the_highest_filled_state_percent": {"O 2p": 50, "Mo 4d": 48, "Ra 6d": 1, "the rest": 1}, "shares_of_the_lowest_empty_state_percent": {"Ta 5d": 48, "Mo 4d": 42, "Ra 6d": 6, "O 2p": 3, "the rest": 2}}, "ground_state": {"method": "r²SCAN+U", "program": "our DFT code", "energy_above_hull_meV_per_atom": 0, "magnetic_order": "antiferromagnetic"}, "notes_on_the_results": {"notes": ["The remaining notes are on the crystal's structure and ground state.", "The lowest calculated mixture of competing phases rests on the fitted energy of Mo, with which that metal's compounds are usually off by 0.1 eV for each of its atoms, and seldom by over 0.3. Alloys and other metal-rich compounds of Mo are left out in r²SCAN+U, and one of them might lower the mixture."]}, "run_times": {"this_property": ["Our DFT code, r²SCAN+U single point with density of states, 2 runs (20 atoms, 75 k-points, 700-point k-mesh for the density of states, spin-polarised): 36 to 56 s each on 16 vCPUs (Intel Xeon).", "Of these, the runs added for the analysis of the shells (methods run: r²SCAN+U) used 15 vCPU-minutes.", "Of these, the runs added for the analysis of the band edges (methods run: r²SCAN+U) used 9.6 vCPU-minutes.", "A calculation may also rest on runs that weren't added for it."]}}